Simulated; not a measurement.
{"formula": "LiMnAs", "space_group": "P4/nmm", "property": "magnetic ground state among collinear orders", "method": {"name": "r²SCAN", "program": "dft", "known_error": "On insulators without a U in our tests, it told rightly whether a magnet has a net moment or is an antiferromagnet in 124 of 135, missed measured ordered moments by 0.4 μB on average, and gave an order to 9 of 22 that really have none. Its competing phases and elements may have used one too. Put on one zero, their energies agreed within 0.13 meV per atom in nine of ten, but about one magnetic run in fifty ended in another state."}, "notes": ["The moments are spins alone, and a site's is that within a sphere whose radius is about 0.4 of its atom's shortest bond."], "caution": "Some of these results are doubtful; see the notes after them.", "structure": {"origin_choice": 2, "cell": {"a": 4.218, "c": 6.122}, "sites": [["Li", "2a", 0.75, 0.25, 0], ["Mn", "2b", 0.75, 0.25, 0.5], ["As", "2c", 0.25, 0.25, 0.2617]], "relaxed_in": "r²SCAN", "starting_structure": "a measured one from the Crystallography Open Database"}, "values": {"magnetic_order": "antiferromagnetic", "kind_of_order_is_decided_in_this_method": true, "net_moment_μB_per_formula_unit": 0.0, "site_moments_μB": {"Mn": [4.03, -4.03]}, "list_of_orders": [{"order": "the ground state's order (spins opposed in all of the Mn–Mn pairs at 3.07 Å and 1/3 at 6.14 Å)", "energy_meV_per_magnetic_atom": -373}, {"order": "spins opposed in all of the Mn–Mn pairs at 3.07 Å and none at 6.14 Å", "energy_meV_per_magnetic_atom": -372}, {"order": "spins opposed in half of the Mn–Mn pairs at 3.07 Å and 1/3 at 6.14 Å", "energy_meV_per_magnetic_atom": -287}, {"order": "spins opposed in half of the Mn–Mn pairs at 3.07 Å and none at 6.14 Å", "energy_meV_per_magnetic_atom": -285}, {"order": "parallel spins", "energy_meV_per_magnetic_atom": 0}]}, "measured": ["The measured magnetic order is antiferromagnetic, with k = (0, 0, 1/2), at 1.6 K, by neutron diffraction, on a powder (Beleanu et al., arXiv:1307.6404, 2013).", "The measured ordered moment of its Mn atoms is 3.72 μB, at 1.6 K, by neutron diffraction, on a powder (Beleanu et al., arXiv:1307.6404, 2013).", "A real order can be non-collinear, or repeat over a longer distance than any of the few arrangements that are calculated.", "An ordered moment that is measured by neutrons includes the orbital part, and in an antiferromagnet is lowered by zero-point fluctuations of the spins, while a calculated one is the spin within a sphere."], "ground_state": {"method": "r²SCAN", "program": "dft", "energy_above_hull_meV_per_atom": 0}, "notes_on_the_results": {"notes": ["By their coarse meshes of k-points, the list's energies can be several meV off.", "Spins are opposed in all of the Mn–Mn pairs at 2.98 Å and in none at 4.22 Å.", "This is the lowest state found from eight collinear starts. The list's distances and energies, per Mn, are from rougher runs with fewer k-points, on the structure relaxed from parallel spins. With the two compared states relaxed and with the full k-points, this state lies 421 meV per Mn below parallel spins. The list leaves out further states, from −243 up. In the list, the state at 0 is a metal.", "Without a U, the gap in r²SCAN of a compound with moments on an open d shell can be several times too narrow."]}}